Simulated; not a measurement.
{"material": "P4/mbm Hf₃Si₂(100) on I4/mcm Co₂B(211)", "family": "joints between two conductors", "design": {"substrate": "Co2B", "film": "Hf3Si2", "fit": 1}, "method": "One abrupt interface between two stoichiometric slabs in vacuum, at 0 K, with the film strained to the substrate. Indices are on the axes of each space group's standard setting. Each crystal was relaxed beforehand in r²SCAN+rVV10 in VASP. The learned potential PET-MAD ranked its faces and endings, and with D3 chose the arrangement, and but for magnetic metals and some other magnets set the film's thinning and inner displacements and each slab's far face, which DFT holds as they are. r²SCAN+rVV10 in our DFT code (PAW, 480 eV, dipole correction) relaxed up to 6 Å on each side of the interface, and the same atoms of each slab alone, for up to three pairs of endings. The values are those of the pair with the highest work of separation less the cost of its two cuts, which is the potential's less what the bare slabs gain in DFT.", "check_against_measurements": {"summary": "The works were compared with published values for 30 pairs. The 6 pairs of solid elements, whose values rest on estimated surface energies, were 0.27 J/m² off (root mean square), but the 24 of a metal on a carbide, nitride or boride, mostly measured as liquid drops and then raised by 28% (the median by which the solid metals' calculated surface energies exceed their liquids' measured surface tensions), were 1.3 J/m² too high on average, and their differences hardly beat predicting none (1.15 against 1.26 J/m²). The work functions of 41 faces, nearly all of elements, were 0.31 eV off, and 0.11 eV too low on average. Works between other compounds, and the distance, are unchecked. About a fifth of the library was added after this comparison: most of its magnets, ordered alloys and semimetals, every crystal of over 24 atoms, and those with Pr, Nd or a noble gas.", "properties": {"work of separation": {"bar": "missed, with an error in a change of 1.18 J/m², against a bar of 0.45 and 1.44 for predicting no change", "least_change_taken_as_resolved": "1.45 J/m²"}, "contact potential": {"bar": "missed, with an error in a change of 0.41 eV, against a bar of 0.30 and 0.82 for predicting no change", "least_change_taken_as_resolved": "0.45 eV"}}}, "warnings": ["Nothing tests how far the two crystals would react in time, or whether this interface could be grown. Other faces, endings or oxygen contents can give very different values."], "substrate": {"formula": "Co2B", "space_group": "I4/mcm", "lattice_lengths_A": [4.914, 4.914, 4.244], "face": "(211)", "cells_in_the_ending": 1, "outer_planes_before_relaxing": "CoB, Co₂ at 0.5 Å, CoB at 0.9 Å, CoB at 2.0 Å", "on_the_relaxed_bare_face": "each element's outermost atom lies at a depth of 0.0 Å for B and 0.2 Å for Co", "bare_work_function_eV": 5.02}, "film": {"formula": "Hf3Si2", "space_group": "P4/mbm", "lattice_lengths_A": [6.986, 6.986, 3.644], "face": "(100)", "cells_in_the_ending": 1, "outer_planes_before_relaxing": "Hf, Si at 0.9 Å, Hf at 1.2 Å, Hf at 2.3 Å", "on_the_relaxed_bare_face": "each element's outermost atom lies at a depth of 0.0 Å for Hf and 0.7 Å for Si", "note": "The lattice lengths are the unstrained crystal's, and the bare levels the strained film's.", "bare_work_function_eV": 3.5}, "fit": "2 cells of Hf₃Si₂(100) on 2 of Co₂B(211), with [001] along [11-3], in 52.5 Å² and 112 atoms; the film is strained by +3.8% and −0.6% in the plane and −0.4% along its normal", "values": {"work_of_separation_J_per_m2": 4.54, "shortest_distance_across_A": 2.26, "contact_potential_eV": -1.52}, "standard_errors": {"work_of_separation_J_per_m2": 0.01, "contact_potential_eV": 0.23}, "definitions": {"work_of_separation_J_per_m2": "The energy to part the interface into two relaxed slabs, with the film still strained.", "shortest_distance_across_A": "The shortest distance between an atom of the substrate and one of the film.", "contact_potential_eV": "The film's work function less the substrate's, on the bare faces that join.", "standard_errors": "Rough allowances for tied endings, a field in a slab, charge in r²SCAN's bands or a semimetal's gap on the k-mesh. They aren't statistical, and leave out the method's own error."}, "search": ["the learned potential PET-MAD, with D3's dispersion, relaxed 48 placings of 3 pairs of endings, and has a work of separation of 4.53 J/m² for this one", "Co₂B ends, before relaxing and in one cell of its face, in CoB, Co₂ at 0.5 Å, CoB at 0.9 Å, CoB at 2.0 Å", "Hf₃Si₂ ends, before relaxing and in one cell of its face, in Hf, Si at 0.9 Å, Hf at 1.2 Å, Hf at 2.3 Å", "the potential has no spin, and was given Ni in place of Co", "in the search, ferromagnetic Co₂B kept its bulk's structure throughout"], "other_endings": ["in the same DFT with Hf₃Si₂ ending in Hf, Si at 0.3 Å, Hf at 1.2 Å, Si at 2.1 Å, which ranks 0.13 J/m² behind: contact potential −1.07 eV and work of separation 4.56 J/m², with a bare work function of 3.95 eV for Hf₃Si₂ and Si–Co nearest across (its joined cell's furthest atom, of Hf, moved 0.27 Å)", "in the same DFT with Hf₃Si₂ ending in Si, Hf at 0.3 Å, Hf at 1.4 Å, Si at 1.8 Å, which ranks 0.46 J/m² behind: contact potential −0.81 eV and work of separation 4.08 J/m², with a bare work function of 4.21 eV for Hf₃Si₂ and Si–B nearest across (its joined cell's furthest atom, of Co, moved 0.44 Å)", "another pair of endings ties with the first, in this ranking or in the potential's alone, so its values could have come first"], "bonding": "shortest distance across 2.26 Å (Si–Co, the film's atom first); contacts within 1.17 times their covalent radii and 0.7 Å of both atoms' shortest: Si–Co 7.6 per nm² at 2.26–2.69 Å, Hf–Co 20.9 per nm² at 2.33–3.03 Å, Hf–B 13.3 per nm² at 2.39–2.96 Å", "structure": {"cell_A": [[3.318, 6.449, 0.0], [-4.825, 6.449, 0.0], [0.0, 0.0, 38.4]], "symbols": "B Co Co Co Co B B Co Co Co Co B B Co Co Co Co B B Co Co Co Co B B Co Co Co Co B B Co Co Co Co B B Co Co Co Co B B Co Co Co Co B B Co Co Co Co B B Co Co Co Co B B Co Co Co Co B B Co Co Co Co B Si Hf Hf Si Hf Si Hf Hf Si Hf Si Hf Hf Si Hf Si Hf Hf Si Hf Si Hf Hf Si Hf Si Hf Hf Si Hf Si Hf Hf Si Hf Si Hf Hf Si Hf", "substrate_atoms": 72, "positions_from_the_learned_potential_A": [[0.9, 3.12, 6.84], [3.05, 6.1, 7.0], [-1.88, 9.87, 7.32], [-2.99, 7.74, 7.34], [0.97, 5.07, 7.66], [-0.95, 8.04, 7.82], [-2.06, 6.52, 8.8], [0.84, 3.05, 8.95], [-4.1, 6.82, 9.27], [-1.88, 11.14, 9.29], [-1.99, 8.47, 9.61], [0.9, 4.99, 9.77], [-0.2, 3.47, 10.75], [1.94, 6.44, 10.91], [1.83, 3.77, 11.22], [0.73, 1.64, 11.24], [-0.13, 5.41, 11.56], [-2.06, 8.39, 11.72], [-3.17, 6.86, 12.7], [-0.27, 3.39, 12.86], [-1.13, 7.17, 13.18], [1.83, 5.03, 13.2], [-3.1, 8.81, 13.51], [-0.2, 5.34, 13.67], [-2.06, 10.26, 14.65], [-3.24, 6.79, 14.81], [0.73, 4.12, 15.13], [-1.13, 8.43, 15.15], [2.83, 5.76, 15.47], [-3.17, 8.74, 15.63], [-4.27, 7.21, 16.6], [-2.13, 10.19, 16.76], [-2.24, 7.52, 17.08], [0.73, 5.38, 17.1], [0.62, 2.71, 17.42], [2.76, 5.69, 17.58], [0.15, 9.57, 6.84], [-1.02, 6.1, 7.0], [-1.13, 3.43, 7.32], [1.08, 7.74, 7.34], [-3.1, 5.07, 7.66], [-0.2, 1.6, 7.82], [2.01, 6.52, 8.8], [0.08, 9.49, 8.95], [-0.02, 6.82, 9.27], [-1.13, 4.69, 9.29], [-1.24, 2.02, 9.61], [-3.17, 4.99, 9.77], [-0.95, 9.92, 10.75], [-2.13, 6.44, 10.91], [-2.24, 3.77, 11.22], [-0.02, 8.09, 11.24], [-0.89, 11.86, 11.56], [-1.31, 1.94, 11.72], [0.9, 6.86, 12.7], [-1.02, 9.84, 12.86], [-0.38, 0.72, 13.18], [-2.24, 5.03, 13.2], [0.97, 8.81, 13.51], [-0.95, 11.79, 13.67], [-1.31, 3.81, 14.65], [0.84, 6.79, 14.81], [-0.02, 10.57, 15.13], [-0.38, 1.98, 15.15], [-1.24, 5.76, 15.47], [0.9, 8.74, 15.63], [-0.2, 7.21, 16.6], [-1.38, 3.74, 16.76], [1.83, 7.52, 17.08], [-3.34, 5.38, 17.1], [-0.13, 9.16, 17.42], [-1.31, 5.69, 17.58], [-1.29, 5.71, 31.56], [-0.43, 3.24, 31.16], [-3.5, 4.78, 30.27], [1.85, 4.13, 29.95], [-0.58, 5.35, 28.98], [-3.01, 6.57, 28.2], [0.73, 2.68, 27.83], [-2.54, 4.3, 26.75], [0.22, 4.96, 26.43], [-3.81, 6.96, 25.56], [-1.37, 5.74, 24.7], [-0.29, 3.18, 24.35], [-3.52, 4.79, 23.32], [1.87, 4.14, 22.97], [-0.57, 5.37, 22.02], [-2.95, 6.56, 21.3], [0.66, 2.7, 20.98], [-2.59, 4.32, 19.7], [0.07, 4.86, 19.32], [-3.88, 7.05, 18.92], [0.37, 8.93, 31.56], [1.23, 6.47, 31.16], [-1.84, 8.01, 30.27], [0.19, 0.91, 29.95], [1.08, 8.58, 28.98], [-1.36, 9.8, 28.2], [2.39, 5.9, 27.83], [-0.88, 7.53, 26.75], [1.88, 8.19, 26.43], [-2.16, 10.19, 25.56], [0.29, 8.96, 24.7], [1.37, 6.4, 24.35], [-1.88, 8.01, 23.34], [0.2, 0.89, 22.98], [1.08, 8.56, 22.03], [-1.31, 9.75, 21.33], [2.31, 5.94, 20.91], [-0.76, 7.47, 19.61], [1.87, 8.34, 19.31], [-2.26, 10.13, 18.95]], "relaxed_positions_A": [[0.9, 3.12, 6.84], [3.05, 6.1, 7.0], [-1.88, 9.87, 7.32], [-2.99, 7.74, 7.34], [0.97, 5.07, 7.66], [-0.95, 8.04, 7.82], [-2.06, 6.52, 8.8], [0.84, 3.05, 8.95], [-4.1, 6.82, 9.27], [-1.88, 11.14, 9.29], [-1.99, 8.47, 9.61], [0.9, 4.99, 9.77], [-0.2, 3.47, 10.75], [1.94, 6.44, 10.91], [1.83, 3.77, 11.22], [0.73, 1.64, 11.24], [-0.13, 5.41, 11.56], [-2.06, 8.39, 11.72], [-3.17, 6.86, 12.7], [-0.27, 3.39, 12.87], [-1.12, 7.16, 13.18], [1.8, 5.05, 13.17], [-3.09, 8.82, 13.53], [-0.22, 5.35, 13.7], [-2.0, 10.34, 14.48], [-3.21, 6.78, 14.8], [0.69, 4.13, 15.14], [-1.09, 8.42, 15.14], [2.81, 5.8, 15.39], [-3.27, 8.67, 15.69], [-4.28, 7.24, 16.52], [-2.15, 10.16, 16.44], [-2.22, 7.6, 17.09], [0.74, 5.36, 17.22], [0.57, 2.75, 17.56], [2.75, 5.72, 17.4], [0.15, 9.57, 6.84], [-1.02, 6.1, 7.0], [-1.13, 3.43, 7.32], [1.08, 7.74, 7.34], [-3.1, 5.07, 7.66], [-0.2, 1.6, 7.82], [2.01, 6.52, 8.8], [0.08, 9.49, 8.95], [-0.02, 6.82, 9.27], [-1.13, 4.69, 9.29], [-1.24, 2.02, 9.61], [-3.17, 4.99, 9.77], [-0.95, 9.92, 10.75], [-2.13, 6.44, 10.91], [-2.24, 3.77, 11.22], [-0.02, 8.09, 11.24], [-0.89, 11.86, 11.56], [-1.31, 1.94, 11.72], [0.9, 6.86, 12.7], [-0.99, 9.82, 12.83], [-0.38, 0.73, 13.17], [-2.22, 5.03, 13.21], [0.98, 8.8, 13.52], [-0.95, 11.78, 13.66], [-1.32, 3.8, 14.72], [0.8, 6.8, 14.87], [-0.0, 10.55, 15.1], [-0.41, 1.98, 15.14], [-1.26, 5.73, 15.55], [0.94, 8.75, 15.65], [-0.24, 7.14, 16.82], [-1.42, 3.77, 17.0], [1.86, 7.52, 17.16], [-3.4, 5.29, 17.12], [-0.13, 9.11, 17.44], [-1.39, 5.78, 17.73], [-1.28, 5.71, 31.54], [-0.42, 3.24, 31.14], [-3.49, 4.78, 30.25], [1.86, 4.13, 29.94], [-0.57, 5.35, 28.96], [-3.0, 6.57, 28.18], [0.74, 2.68, 27.82], [-2.52, 4.3, 26.74], [0.24, 4.96, 26.41], [-3.8, 6.96, 25.55], [-1.36, 5.74, 24.68], [-0.28, 3.18, 24.33], [-3.51, 4.79, 23.28], [1.88, 4.14, 22.93], [-0.54, 5.35, 22.02], [-2.94, 6.57, 21.28], [0.74, 2.68, 20.93], [-2.61, 4.33, 19.73], [0.07, 4.75, 19.29], [-3.84, 7.0, 18.86], [0.38, 8.93, 31.54], [1.24, 6.47, 31.14], [-1.83, 8.01, 30.25], [0.21, 0.91, 29.94], [1.09, 8.58, 28.96], [-1.34, 9.79, 28.18], [2.4, 5.9, 27.82], [-0.87, 7.53, 26.74], [1.9, 8.19, 26.41], [-2.14, 10.18, 25.55], [0.3, 8.96, 24.68], [1.38, 6.4, 24.33], [-1.85, 8.02, 23.31], [0.2, 0.89, 22.94], [1.1, 8.56, 22.02], [-1.33, 9.74, 21.25], [2.31, 5.94, 20.85], [-0.72, 7.47, 19.6], [1.93, 8.43, 19.25], [-2.16, 10.14, 18.77]], "largest_force_eV_per_A": 0.056}, "run_times": ["structure search with the learned potential PET-MAD and D3 (112 atoms): 211 s on 16 vCPUs (AMD EPYC).", "r²SCAN+rVV10 relaxation of a slab in our DFT code, 7 runs (40 to 112 atoms): 96 to 2,803 s each on 16 vCPUs (AMD EPYC, Intel Xeon).", "r²SCAN+rVV10 single point of a slab in our DFT code, 3 runs (112 atoms): 846 to 1,214 s each on 60 vCPUs (AMD EPYC, Intel Xeon).", "r²SCAN+rVV10 single point of a slab in our DFT code, 4 runs (40 to 72 atoms): 56 to 798 s each on 16 vCPUs (AMD EPYC, Intel Xeon)."]}